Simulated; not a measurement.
{"material": "amorphous MgAl₂O₄", "defect": "Zr in place of Al", "method": "These results are calculated by density functional theory, in the hybrid HSE06 unless a key names another functional. The film is modelled by 6 periodic cells, with no surface, which were chosen from 8 for a low energy and a wide gap. First the learned potential PET-MAD-S 1.6 quenched them from the melt at about 60 K/ps, with springs to keep hot anions from pairing. r²SCAN then aged each by keeping whichever of over 100 local disturbances lowered it, and r²SCAN+rVV10 relaxed it to zero stress. Plain r²SCAN then relaxed its atoms once more. Each site is a random Al atom of a cell. The film only relaxes about the defect, and isn't melted or annealed with it, so an impurity that was there during growth may be bonded otherwise. Our plane-wave PAW DFT code relaxed each charge at fixed volume and spin, first in r²SCAN (500 eV) from distorted starts and from the neighbouring charges' structures, and then in HSE06 (450 eV) from the best of those, at the k-point (¼, ¼, ¼), with Γ too for the band edges. Spin–orbit coupling and zero-point motion are left out. Charged cells have Kumagai and Oba's correction, and vertical levels that of Gake et al., both in our own code, with the film's dielectric constants from perturbation theory in r²SCAN, at Γ in one to three of its cells.", "known_error": "In our tests, mostly on vacancies, H and main-group guests in oxides and nitrides, a site's thermodynamic level in HSE06 moved by 0.05 eV in VASP at the same structures (root mean square), by 0.2 in a cell four times as large, and by 0.2 with 60% more starts, which moved a mean of six sites by 0.1. Most hardly moved, and a few by 1 eV or more. Those starts moved HSE06's vertical levels by 0.4 eV, and formation energies in both HSE06 and r²SCAN by 0.2, apart from two sites in Si₃N₄. Where we compared them, HSE06's gaps of such cells lay from about 1.5 eV under measured ones (SiO₂ and AlN) to about 1 over (Nb₂O₅), so whether a level near an edge is in a real film's gap isn't settled.", "check_against_measurements": "In HSE06, eleven vertical levels in amorphous oxides were 0.9 eV from measured absorption, photoemission and detrapping energies (root mean square), which misses our bar of 0.6, though an absorption also has the attraction that these leave out. The error in a change was 1.2 eV, against 2.1 for predicting none. HSE06's thermodynamic levels in two silicate glasses failed against redox potentials in melts: under 80% of pairs were in order, and changes were worse than predicting none. A melt compensates each charge and these cells don't, and the errors follow the defect's charge, by about 1 eV for each unit.", "definitions": "A level is the Fermi level at which two relaxed charges are equal in energy, whatever barrier lies between them. A vertical level keeps the atoms of its first charge, and has no attraction between electron and hole. Each method's edges are its own highest filled and lowest empty levels of the same cell with nothing added. They can be tail states, and they and the film's own traps can lie on the miscoordinated atoms that a fast quench leaves. U is the level at which a charge gains an electron less that at which it loses one. It is given only at sites where every carrier is on or beside the defect, and the spin on the Zr changes in both steps with no bond between anions made or broken, so its mean needn't be the difference of the mean levels. A carrier counts as spread if under about half of it lies in a sphere of 15 atoms' volume. So small a cell can't hold a shallow, hydrogen-like state. A state with no unpaired electron is spin-restricted. Each method has its own state of each charge, which is the lowest that it found, except that one with a spread carrier has to be 0.7 eV lower to count, and one with a carrier trapped elsewhere 0.5 eV. Charges that weren't tried can be lower, as the film itself can trap further carriers. A bond is any contact within 0.45 Å of the covalent radii's sum that no third atom bridges at over 80°. Formation energies have the Fermi level at the method's own valence edge, and exchange atoms with ω-Zr and fcc Al. They leave out what the glass itself gained, where undoing the defect shows a gain. If the Zr held all the change, its formal valence would be the charge plus 3. An atom's spin or share is that in its Voronoi cell.", "charges_tried": ["+1", "0", "−1"], "site": "3 of 6", "place_angstrom": [6.79, 10.56, 4.98], "bonds_of_the_Al_that_was_there_in_r2scan": "O at 1.83, O at 1.83, O at 1.85, O at 1.85, O at 1.87 Å", "the_host_cells_atoms_by_number_of_bonds_in_r2scan": {"Al": {"4": 21, "5": 7, "6": 2}, "Mg": {"4": 1, "5": 12, "6": 2}, "O": {"2": 1, "3": 33, "4": 24, "5": 2}}, "structure_before_relaxing_made_from_the_r2scan_host": {"lattice_angstrom": [[10.257, -0.256, -0.118], [-0.259, 10.876, 0.151], [-0.118, 0.155, 10.275]], "positions_angstrom": {"Al1": [0.08, 9.85, 8.34], "Al2": [6.68, 8.64, 2.42], "Al3": [3.93, 1.21, 4.32], "Al4": [9.48, 2.02, 6.4], "Al5": [6.28, 7.71, 5.24], "Al6": [9.36, 8.42, 5.81], "Al7": [4.27, 3.64, 5.58], "Al8": [3.64, 8.59, 7.14], "Al9": [1.14, 7.04, 7.9], "Al10": [1.78, 1.08, 2.44], "Al11": [5.8, 4.53, 0.41], "Al12": [5.27, 0.43, 6.73], "Al13": [1.16, 3.9, 8.46], "Al14": [3.77, 10.62, 1.13], "Al15": [3.07, 3.81, 2.87], "Al16": [6.64, 5.72, 3.09], "Al17": [9.56, 0.28, 4.12], "Al18": [2.87, 5.58, 10.23], "Al19": [8.69, 4.76, 9.25], "Al20": [5.14, 2.03, 1.68], "Al21": [5.71, 8.4, 9.66], "Al22": [9.44, 7.4, 2.66], "Al23": [7.99, 2.78, 1.18], "Al24": [7.28, 2.84, 4.12], "Al25": [9.57, 4.56, 3.01], "Al26": [2.18, 1.19, 9.65], "Al27": [8.18, 6.97, 7.84], "Al28": [7.14, -0.04, 0.46], "Al29": [7.73, 10.25, 8.13], "Mg30": [1.93, 0.37, 6.34], "Mg31": [3.72, 7.47, 2.18], "Mg32": [9.62, 1.3, 9.29], "Mg33": [0.47, 7.15, 0.47], "Mg34": [3.81, 6.49, 5.07], "Mg35": [9.17, 4.87, 5.99], "Mg36": [2.66, 8.81, 10.04], "Mg37": [5.04, 6.29, 7.92], "Mg38": [1.63, 9.12, 3.28], "Mg39": [6.68, 3.42, 6.85], "Mg40": [9.62, 10.1, 1.17], "Mg41": [0.87, 3.24, 1.13], "Mg42": [4.36, 3.18, 8.61], "Mg43": [1.13, 6.76, 5.01], "Mg44": [1.37, 3.26, 5.03], "O45": [3.25, 1.27, 1.29], "O46": [4.48, 5.37, 9.58], "O47": [2.63, 7.43, 3.85], "O48": [1.04, 8.44, 9.01], "O49": [4.62, 4.54, 7.04], "O50": [3.19, 4.61, 4.5], "O51": [8.31, 3.09, 5.68], "O52": [8.67, 1.04, 7.57], "O53": [1.17, 0.63, 8.26], "O54": [7.57, 4.23, 0.18], "O55": [0.3, 1.49, 5.36], "O56": [2.46, 2.87, 9.02], "O57": [6.73, 2.59, 2.36], "O58": [9.47, 3.14, 2.0], "O59": [7.78, 7.21, 5.97], "O60": [6.44, 10.02, 9.43], "O61": [7.67, 7.18, 2.67], "O62": [0.44, 3.57, 6.93], "O63": [4.27, 2.52, 3.14], "O64": [5.5, 8.2, 1.16], "O65": [8.5, 9.8, 5.03], "O66": [2.54, 6.92, 0.66], "O67": [5.88, 3.38, 5.03], "O68": [8.71, 8.76, 7.62], "O69": [2.98, 9.26, 1.77], "O70": [1.73, 5.55, 8.79], "O71": [5.24, 2.89, 0.17], "O72": [3.17, 2.18, 5.63], "O73": [6.64, 7.19, 8.77], "O74": [5.64, 0.32, 1.32], "O75": [7.9, 4.92, 7.66], "O76": [9.32, 6.39, 9.23], "O77": [0.14, 8.65, 1.71], "O78": [5.43, 0.59, 4.91], "O79": [5.48, 1.95, 7.55], "O80": [5.45, 5.27, 1.91], "O81": [2.43, 11.02, 3.89], "O82": [-0.14, 8.08, 4.34], "O83": [3.36, -0.14, 9.6], "O84": [0.92, 1.26, 0.61], "O85": [2.45, 7.29, 6.71], "O86": [10.0, 3.5, 9.45], "O87": [0.29, 0.18, 2.87], "O88": [7.74, 9.83, 1.75], "O89": [5.58, 6.46, 4.23], "O90": [3.52, 10.31, 6.87], "O91": [0.55, 9.61, 6.58], "O92": [10.09, 6.56, 6.64], "O93": [2.58, 4.32, 1.26], "O94": [8.13, 1.36, 0.19], "O95": [7.96, 1.1, 4.1], "O96": [-0.27, 6.12, 2.09], "O97": [4.14, 8.21, 8.82], "O98": [6.49, 10.28, 6.78], "O99": [9.13, 10.2, 9.5], "O100": [7.89, 4.6, 3.61], "O101": [4.93, 7.65, 6.36], "O102": [0.27, 4.95, 4.59], "O103": [1.63, 2.76, 3.06], "O104": [6.18, 9.08, 4.08], "Zr105": [6.79, 10.56, 4.98]}}, "gap_in_hse06_ev": 5.14, "gap_in_r2scan_ev": 4.09, "levels": [{"charges": "+1/0", "above_valence_edge_in_hse06_ev": 4.78, "below_conduction_edge_in_hse06_ev": 0.36, "above_valence_edge_in_r2scan_ev": 3.89}, {"charges": "0/−1", "above_valence_edge_in_hse06_ev": 4.68, "below_conduction_edge_in_hse06_ev": 0.46, "above_valence_edge_in_r2scan_ev": 3.86}, {"charges": "+1/−1", "above_valence_edge_in_hse06_ev": 4.73, "below_conduction_edge_in_hse06_ev": 0.41, "above_valence_edge_in_r2scan_ev": 3.87}], "vertical_levels": [{"from_charge": "0", "to_charge": "+1", "above_valence_edge_in_hse06_ev": 3.05, "below_conduction_edge_in_hse06_ev": 2.09}, {"from_charge": "−1", "to_charge": "0", "above_valence_edge_in_hse06_ev": 2.79, "below_conduction_edge_in_hse06_ev": 2.35}], "u_by_charge_in_hse06_ev": {"0": -0.1}, "states_in_hse06": [{"charge": "+1", "unpaired_electrons": 0, "lowest_of_the_charges_tried_at_fermi_levels": "below 4.73 eV", "formation_energy_in_r2scan_ev": -2.16, "correction_included_in_hse06_ev": 0.44, "bonds_of_the_added_Zr": "O at 2.00, O at 2.01, O at 2.01, O at 2.02, O at 2.03 Å", "unpaired_electrons_tried_in_either_method": [0], "starts": {"HSE06": 1, "r²SCAN": 8}, "largest_force_ev_per_angstrom": 0.029, "relaxed_positions_of_atoms_that_moved_over_0.15_angstrom": {"Al2": [6.69, 8.48, 2.3], "Al5": [6.29, 7.5, 5.23], "O78": [5.28, 0.64, 4.96], "O89": [5.63, 6.21, 4.32], "O95": [8.11, 1.18, 4.02], "O104": [6.12, 8.82, 3.97]}}, {"charge": "0", "unpaired_electrons": 1, "carriers": "on or beside the defect", "formation_energy_in_r2scan_ev": 1.73, "bonds_of_the_added_Zr": "O at 2.04, O at 2.05, O at 2.08, O at 2.09, O at 2.13 Å", "atoms_with_most_spin": [{"atom": "Zr105", "spin": 0.46}, {"atom": "Al5", "spin": 0.22, "from_the_added_atom_angstrom": 2.8, "bonds": "O at 1.75, O at 1.77, O at 1.77, O at 1.93 Å"}], "unpaired_electrons_tried_in_either_method": [1], "starts": {"HSE06": 1, "r²SCAN": 13}, "largest_force_ev_per_angstrom": 0.027, "relaxed_positions_of_atoms_that_moved_over_0.15_angstrom": {"Al2": [6.67, 8.45, 2.23], "O59": [7.88, 7.06, 5.95], "O64": [5.47, 8.1, 1.02], "O65": [8.64, 9.72, 4.95], "O78": [5.24, 0.62, 4.98], "O89": [5.71, 6.22, 4.41], "O98": [6.4, 10.39, 6.91], "O104": [5.9, 8.78, 3.77], "Zr105": [6.66, 10.35, 4.84]}}, {"charge": "−1", "unpaired_electrons": 0, "carriers": "on or beside the defect", "lowest_of_the_charges_tried_at_fermi_levels": "above 4.73 eV", "formation_energy_in_r2scan_ev": 5.59, "correction_included_in_hse06_ev": -0.04, "bonds_of_the_added_Zr": "O at 1.96, O at 2.07, O at 2.09, O at 2.09, O at 2.18, Al at 2.85 Å", "other_minima": [{"uncorrected_energy_over_this_in_hse06_ev": 1.08, "unpaired_electrons": 2, "carriers": "some away from the defect"}], "unpaired_electrons_tried_in_either_method": [0, 2], "starts": {"HSE06": 2, "r²SCAN": 15}, "largest_force_ev_per_angstrom": 0.028, "relaxed_positions_of_atoms_that_moved_over_0.15_angstrom": {"Al2": [6.6, 8.52, 2.2], "Al5": [6.5, 7.39, 5.53], "Al8": [3.58, 8.45, 7.12], "Al12": [5.11, 0.32, 6.78], "Al19": [8.71, 4.58, 9.31], "Al27": [8.18, 7.08, 8.0], "Mg35": [8.79, 4.9, 6.1], "Mg37": [5.42, 6.05, 7.78], "Mg39": [6.93, 2.73, 6.96], "O49": [4.46, 4.48, 7.08], "O51": [8.45, 2.99, 5.54], "O54": [7.62, 4.26, 0.32], "O59": [7.29, 6.25, 6.66], "O64": [5.37, 8.15, 1.02], "O65": [8.72, 9.86, 4.96], "O67": [5.96, 3.15, 5.2], "O73": [6.68, 7.23, 8.95], "O75": [8.0, 4.07, 7.86], "O76": [9.29, 6.24, 9.19], "O78": [5.28, 0.5, 4.99], "O79": [5.37, 1.77, 7.67], "O85": [2.29, 7.27, 6.67], "O86": [10.12, 3.46, 9.57], "O89": [5.7, 6.3, 4.37], "O90": [3.4, 10.18, 6.87], "O92": [9.88, 6.69, 6.65], "O98": [6.38, 10.27, 6.9], "O104": [5.66, 9.09, 3.53], "Zr105": [6.68, 10.14, 4.83]}}]}